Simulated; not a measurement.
{"formula": "BaPdThSe3", "space_group": "Cmcm", "property": "spin–orbit splittings at the band edges", "method": {"name": "r²SCAN with spin–orbit coupling", "program": "dft", "known_error": "In our tests on 11 semiconductors with no atom heavier than tellurium, r²SCAN's split-off energies were typically 5% under the measured ones (in Carrier and Wei, arXiv:cond-mat/0403409), while its gaps are usually too narrow, and its spin splittings have had only one test against measurement (Sakano et al., arXiv:1205.3005)."}, "notes": ["The bands, and so the gap, were made self-consistent with spin–orbit coupling, with no atom moved.", "The crystal has an inversion, which with time reversal keeps every level twofold, so no band's spins are split.", "Coordinates of k are in the reciprocal axes of the conventional cell."], "caution": "The crystal's structure or ground state is in some doubt; see the notes after the results.", "structure": {"cell": {"a": 4.228, "b": 14.198, "c": 10.643}, "sites": [["Ba", "4c", 0, 0.2517, 0.25], ["Pd", "4c", 0, 0.5302, 0.25], ["Th", "4a", 0, 0, 0], ["Se", "4c", 0, 0.9212, 0.25], ["Se", "8f", 0, 0.36, 0.5559]], "relaxed_in": "r²SCAN+rVV10", "starting_structure": "a calculated one from the Alexandria database"}, "values": {"r²SCAN_gap_without_the_coupling_eV": 1.04, "r²SCAN_gap_with_the_coupling_eV": 1.03, "valence_top_at": "Γ", "conduction_bottom_at": "zone-boundary point k = (0, 1, 0)", "valence_spin_splitting_meV": 0, "valence_spin_splitting_coefficient_α_eV_Å": 0, "conduction_spin_splitting_meV": 0, "conduction_spin_splitting_coefficient_α_eV_Å": 0}, "ground_state": {"method": "r²SCAN+rVV10", "program": "dft", "energy_above_hull_meV_per_atom": 1, "magnetic_order": "none"}, "notes_on_the_results": {"notes": ["Without the coupling, neither edge is a threefold level that lies clear of the other bands, so no split-off energy is given.", "The remaining notes are on the crystal's structure and ground state.", "At its size, the gap in r²SCAN+rVV10 is typically 20 to 40% too narrow, by our tests, and can be under half the real one."]}, "run_times": {"this_property": ["r²SCAN single point, 2 runs (12 atoms): 15 s (48 k-points) and 31 s (144 k-points) on 4 vCPUs (Intel Xeon).", "r²SCAN single point with band energies (12 atoms, 48 k-points, bands at 52 k-points): 18 s on 16 vCPUs (Intel Xeon).", "r²SCAN single point with band energies (12 atoms, 48 k-points, bands at 8 k-points): 22 s on 4 vCPUs (Intel Xeon).", "r²SCAN+SOC single point with band energies (12 atoms, 48 k-points, with a search for the band edges over many further k-points): 42 s on 16 vCPUs (Intel Xeon).", "Together these used 21 vCPU-minutes."]}}